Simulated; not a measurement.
{"formula": "Mg2NbN3", "space_group": "C2/c", "property": "band gap under pressure", "method": {"name": "r²SCAN, from cells of slightly less and more volume with the shape and atoms relaxed, at 0 K", "program": "dft", "known_error": "In our tests of r²SCAN on nine mostly stiff crystals without moments, the gap's dE/d ln V was on average 1.0 eV from the measured one and its dE/dP 7 meV per GPa, though a soft crystal's error per GPa can be many times that."}, "notes": ["The remaining notes are on the crystal's structure and ground state.", "The gap in r²SCAN is typically 20 to 30% too narrow, by our tests."], "caution": "Some of these results are doubtful; see the notes after them.", "structure": {"cell": {"a": 9.485, "b": 6.153, "c": 5.7, "beta": 117.83}, "sites": [["Mg", "8f", 0.1649, 0.0806, 0.0772], ["Nb", "4e", 0, 0.4106, 0.25], ["N", "4e", 0, 0.0995, 0.25], ["N", "8f", 0.1563, 0.4303, 0.0736]], "relaxed_in": "r²SCAN", "starting_structure": "a calculated one from the Materials Project"}, "values": {"gap_slope_with_pressure_meV_per_GPa": -3.4, "gap_slope_with_log_volume_eV": 0.53, "least_direct_gap_slope_with_log_volume_eV": -0.17, "hydrostatic_bulk_modulus_GPa": 155}, "ground_state": {"method": "r²SCAN", "program": "dft", "energy_above_hull_meV_per_atom": 0, "band_gap_eV": 1.67, "magnetic_order": "none"}, "notes_on_the_results": {"notes": ["With 2% less and more volume (steps of 0.02 in ln V), and the shape and atoms relaxed, the pressure changes by +3.22 and −2.96 GPa, which is a bulk modulus of 155 GPa. Each 1% of volume changes a by 0.34%, b by 0.40% and c by 0.26%, and the angles too.", "The r²SCAN gap changes by −11 meV when squeezed and by +10 meV when stretched, so dE/d ln V is 0.53 eV and dE/dP is −3.4 meV per GPa.", "The least direct gap changes by +3 meV when squeezed and by −4 meV when stretched, so its dE/d ln V is −0.17 eV and its dE/dP is 1.1 meV per GPa.", "A slope of under 1 eV in the volume is within the method's error, so even its sign is unsure."]}, "run_times": {"this_property": ["r²SCAN relaxation in a fixed cell, 4 runs (12 atoms, 252 k-points): from 22 s (2 steps) to 47 s (5 steps) on 4 vCPUs (Intel Xeon), summing to 2.4 min.", "r²SCAN relaxation in a fixed cell, 3 runs (12 atoms, 252 k-points): from 7 s (1 step) to 23 s (5 steps) on 16 vCPUs, summing to 41 s.", "r²SCAN single point with band energies, 3 runs (12 atoms, 60 k-points, bands at 76 k-points): 18 to 19 s each on 4 vCPUs (AMD EPYC), summing to 55 s.", "Together these used 24 vCPU-minutes."]}}